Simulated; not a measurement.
{"series": "Capture at the (+2/+1) level of Mg_Zn in wurtzite ZnO, alone and with a neighbouring defect", "what_changes": "the neighbour", "about": "These values are gathered from the members' own records, and the series may have further members that aren't given here. A pair of members is compared in the methods that have both. The methods disagree on it if two put it in opposite orders, each by more than any stated margin, and it's otherwise too close to tell if one is within that margin. Signs are counted likewise. A percentage is null where the mean size is within the margin. Agreement between methods doesn't show that they're right.", "quantities": [{"quantity": "the level above the valence band, in eV", "methods_and_checks": ["DFT, in supercells of 120 to 224 sites, with the screened hybrid HSE06, r²SCAN with 1/ε∞ of exact exchange (DD-r²SCAN), the middle-range hybrid HISS and plain r²SCAN. Each has its own band edges and its own curves, along the line between the two charges' minima. A small v is a vacancy. HSE06's levels passed their lab check, missing 55 measured ones, mostly in Si, Ge and GaN, by 0.13 eV on average (10% of the gap), while HISS's and r²SCAN's failed it. HSE06's differences within a host missed by 0.14 eV, nearly their own mean size, its only three in oxides were about 0.4 eV too shallow, and no gate oxide or silicon nitride was checked."], "members": [{"member": "Mg_Zn–v_O", "note": "+1 is never the stable charge. Its own record has further notes.", "HSE06": 2.05, "HISS": 2.69}, {"member": "Mg_Zn–Sn_Zn", "note": "It's outside the gap in r²SCAN.", "HSE06": 2.34, "DD-r²SCAN": 2.86, "HISS": 3.11, "r²SCAN": 1.28}]}, {"quantity": "the mean of the two charges' relaxation energies, in eV", "methods_and_checks": ["DFT, in supercells of 120 to 224 sites, with the screened hybrid HSE06, r²SCAN with 1/ε∞ of exact exchange (DD-r²SCAN), the middle-range hybrid HISS and plain r²SCAN. Each has its own band edges and its own curves, along the line between the two charges' minima. A small v is a vacancy. These missed their lab check: 20 in HSE06, mostly in GaN, were too large by 0.17 eV on average (53% of their mean), as an offset and not a factor, though changes within a host were good to 28%."], "members": [{"member": "Mg_Zn–v_O", "note": "+1 is never the stable charge. Its own record has further notes. HSE06's, HISS's and r²SCAN's rest on an extended curve.", "HSE06": 1.19, "HISS": 1.31}, {"member": "Mg_Zn–Sn_Zn", "note": "HSE06's, DD-r²SCAN's, HISS's and r²SCAN's rest on an extended curve.", "HSE06": 0.45, "DD-r²SCAN": 0.53, "HISS": 0.64}]}, {"quantity": "the classical barrier to capturing an electron, in eV, where the level is in the gap and the curves give one under 2.5", "methods_and_checks": ["DFT, in supercells of 120 to 224 sites, with the screened hybrid HSE06, r²SCAN with 1/ε∞ of exact exchange (DD-r²SCAN), the middle-range hybrid HISS and plain r²SCAN. Each has its own band edges and its own curves, along the line between the two charges' minima. A small v is a vacancy. These missed their lab check: half of 16 in HSE06 were 0.12 to 2.3 eV where the measured activation energy is under 0.09, so a high one doesn't show that the real capture is slow."], "members": [{"member": "Mg_Zn–v_O", "note": "+1 is never the stable charge. Its own record has further notes. HSE06's, HISS's and r²SCAN's rest on an extended curve.", "HSE06": 0.08, "HISS": 0.04}, {"member": "Mg_Zn–Sn_Zn", "note": "HSE06's, DD-r²SCAN's and HISS's rest on an extended curve.", "HSE06": 0.02, "DD-r²SCAN": 0.0, "HISS": 0.01}]}, {"quantity": "the classical barrier to capturing a hole, in eV, where the level is in the gap and the curves give one under 2.5", "methods_and_checks": ["DFT, in supercells of 120 to 224 sites, with the screened hybrid HSE06, r²SCAN with 1/ε∞ of exact exchange (DD-r²SCAN), the middle-range hybrid HISS and plain r²SCAN. Each has its own band edges and its own curves, along the line between the two charges' minima. A small v is a vacancy. These missed their lab check: half of 16 in HSE06 were 0.12 to 2.3 eV where the measured activation energy is under 0.09, so a high one doesn't show that the real capture is slow."], "members": [{"member": "Mg_Zn–v_O", "note": "+1 is never the stable charge. Its own record has further notes.", "r²SCAN": 0.0}, {"member": "Mg_Zn–Sn_Zn"}]}]}